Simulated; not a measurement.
{"formula": "HfSe3", "space_group": "P2_1/m", "property": "point defect", "of": {"defect": "As on Se's site", "site": ["Se", "2e", 0.6117, 0.25, 0.8307]}, "method": {"name": "DD-RSH-CAM supercell at one k-point, with the atoms held where r²SCAN+rVV10 left them after a search in PBEsol, and corrected for its size", "program": "VASP 6.6.1, with our DFT code for the band gap and the permittivities, and pydefect 0.10.1 for the correction", "known_error": "Four deep acceptors' levels were 0.4 to 1.2 eV deeper than measured."}, "notes": ["Charges from +3 to −1 were calculated, in a supercell of 48 atoms whose images lie 10.3 Å apart. There, at one mean-value k-point, away from Γ, VASP relaxed 17 defect structures with PBEsol, and then, with r²SCAN+rVV10, the best at each charge that the defect held. A relaxation stops, often at its first step in the second functional, once it is predicted to gain under 4 meV more in the first or 8 meV in the second, and that gain is counted. One that runs out of steps may have up to 50 meV left. The size correction (after Kumagai and Oba) uses a static permittivity of 6.7 to 16.5 by axis. Of three sites it is on the one that is lowest at a charge of −1, by 0.01 and 0.71 eV in PBEsol. Its other charges were started only there, and on another site its levels may differ.", "Only the nearest neighbours are listed, so longer bonds may be left out.", "The remaining notes are on the crystal's structure and ground state.", "With spin–orbit coupling a gap in r²SCAN+rVV10 is usually too narrow, so it needn't be nearer the real one than the gap without."], "caution": "Some of these results are doubtful; see the notes after them.", "structure": {"cell": {"a": 5.404, "b": 3.726, "c": 9.464, "beta": 97.66}, "sites": [["Hf", "2e", 0.214, 0.25, 0.3435], ["Se", "2e", 0.047, 0.25, 0.8259], ["Se", "2e", 0.6117, 0.25, 0.8307], ["Se", "2e", 0.7372, 0.25, 0.4469]], "relaxed_in": "r²SCAN+rVV10", "starting_structure": "a calculated one from the Materials Project"}, "values": {"host_band_gap_eV": 1.02, "stable_charges": [3, 1, 0, -1], "further_charges_may_be_stable": true, "transition_levels": [{"charges": "+3/+1", "above_valence_band_eV": 0.02, "below_conduction_band_eV": 1.0}, {"charges": "+1/0", "above_valence_band_eV": 0.21, "below_conduction_band_eV": 0.8}, {"charges": "0/-1", "above_valence_band_eV": 0.64, "below_conduction_band_eV": 0.38}]}, "ground_state": {"method": "r²SCAN+rVV10", "program": "our DFT code", "energy_above_hull_meV_per_atom": 0, "magnetic_order": "none"}, "notes_on_the_results": {"notes": ["VASP then ran DD-RSH-CAM on five of the defect's structures and on the perfect cell, with the atoms held. Those are the states that were stable in r²SCAN or might become so, and the hybrid hasn't tested any other charge. The valence-band top is the perfect cell's highest level, moved by r²SCAN's step from its k-point to the true top, and the gap of 1.0 eV is DD-RSH-CAM's by our DFT code. These values leave out spin–orbit coupling, which narrows the ground state's gap by 0.11 eV. DD-RSH-CAM's share of exact exchange falls from 100% at short range to 11% at long range, which is the inverse of the crystal's electronic permittivity, and is half way between at 0.4 Å. Where a band edge is made of d levels whose shell isn't full, DD-RSH-CAM's gap can be far too wide: by 1 to 3 eV in the monoxides from MnO to NiO (Liu et al., 2020, J. Phys.: Condens. Matter 32, 015502). In our tests it is 0.7 eV too wide in TiO₂, whose shell is empty, and in LiCoO₂, whose cobalt has no moment, it is 6.5 eV where HSE06 gives 4.2.", "As the Fermi level rises through the gap, the defect's charge goes from +3 to +1, then 0, then −1. (+3/+1) lies 0.02 eV above the valence-band top and 1.00 eV below the conduction-band bottom. It takes more than one electron at once, but there the charge +2 lies 0.01 eV higher, so near that a negative U isn't shown. (+1/0) lies 0.21 eV above the valence-band top and 0.80 eV below the conduction-band bottom. (0/−1) lies 0.64 eV above the valence-band top and 0.38 eV below the conduction-band bottom.", "Counting from the valence-band top, the study from r²SCAN+rVV10's energies, in HSE06's gap of 0.9 eV, has (+1/0) at 0.05 eV; (0/−1) at 0.52 eV. That puts (+1/0) 0.90 eV and (0/−1) 0.43 eV below HSE06's conduction-band bottom.", "At a charge of −1, it has 2 Se at 2.46 to 2.93 Å and 2 Hf at 2.69 Å, where Se had 2 Se at 2.36 to 3.05 Å and 2 Hf at 2.74 Å. At a charge of 0, with one unpaired electron and 48% of the atoms' spin on one As, it has 1 Se at 2.41 Å and 2 Hf at 2.76 Å, where Se had 1 Se at 2.36 Å and 2 Hf at 2.74 Å. At a charge of +1, it has 2 Se at 2.39 to 2.61 Å and 1 Hf at 2.87 Å, where Se had 1 Se at 2.36 Å and 2 Hf at 2.74 Å, and lies 0.5 Å off the site, and one Se atom has moved 0.8 Å towards the defect's site. At a charge of +3, it has 3 Se at 2.39 to 2.56 Å, where Se had 1 Se at 2.36 Å and 2 Hf at 2.74 Å, and lies 1.4 Å off the site.", "That near the valence-band top, and at so high a charge, (+3/+1) may not lie in the gap at all, given the error of the correction for the cell's size.", "The remaining notes are on the crystal's structure and ground state.", "At its size, the gap in r²SCAN+rVV10 is typically 20 to 40% too narrow, by our tests, and can be under half the real one."]}, "run_times": {"this_property": ["Our DFT code, r²SCAN DFPT permittivity and Born charges with their ground state (8 atoms, 126 k-points, 840-point k-mesh for the density and further k-points of its own for the field's response): 10 min on 16 vCPUs (Intel Xeon).", "Our DFT code, RPA@r²SCAN dielectric matrix at one q-point with its ground state (8 atoms, 4 k-points, 788 empty bands, 150 eV screening cutoff): 22 s on 16 vCPUs (Intel Xeon).", "Our DFT code, DD-RSH-CAM single point (8 atoms, 80 k-points): 66 s on 16 vCPUs (AMD EPYC).", "Our DFT code, DD-RSH-CAM's screened stand-in single point with band energies (8 atoms, 80 k-points, bands at 4 k-points): 1.9 min on 16 vCPUs (AMD EPYC).", "Our DFT code, r²SCAN single point, 2 runs (8 atoms): 7 s (48 k-points) and 14 s (210 k-points) on 4 vCPUs (AMD EPYC).", "Our DFT code, r²SCAN single point with band energies (8 atoms, 126 k-points, bands at 191 k-points): 7 s on 16 vCPUs (AMD EPYC).", "Our DFT code, r²SCAN single point with band energies, 3 runs (8 atoms): from 10 s (126 k-points, bands at 19 k-points) to 12 s (126 k-points, bands at 24 k-points) on 4 vCPUs (AMD EPYC), summing to 33 s.", "Our DFT code, HSE06 single point with band energies (8 atoms, 80 k-points, bands at 4 k-points): 2.0 min on 16 vCPUs (Intel Xeon).", "Our DFT code, r²SCAN DFPT Γ-point phonons, permittivity and Born charges with their ground state (8 atoms, 126 k-points, 840-point k-mesh for the density and further k-points of its own for the field's response): 11 min on 16 vCPUs (AMD EPYC).", "pydefect, finite-size charge corrections, 22 runs: 2 to 3 s each on 4 vCPUs, summing to 45 s.", "Its runs, timed or not, include those on the perfect crystal, and the semilocal search for the defect's structures."]}}